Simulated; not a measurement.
{"formula": "LaYCo2", "space_group": "Amm2", "property": "magnetocrystalline anisotropy and orbital moments", "method": {"name": "r²SCAN with spin–orbit coupling, in the projected form, by second variation, summed by tetrahedra, without the spins' canting", "program": "dft", "known_error": "On 20 ferromagnetic metals in our tests, given their measured structures and orders, it had the measured easy direction for 16 and the anisotropy constant within a factor of two for 10, but another order can reverse its sign. r²SCAN has no unique form for spins that can tilt. On 60 random magnets with small cells, in the DFT code but with smearing, older PAW data and coarser k-meshes, the spin–orbit part in its multicollinear form, which we trust less, differed from the projected form's by a median of 21%, and had the other sign for 6."}, "notes": ["The anisotropy is for 0 K, and includes the dipolar energy. We haven't tested the orbital moments against measurements.", "The remaining notes are on the crystal's structure and ground state.", "r²SCAN puts the magnetic metals Cr, Fe and Co too low in energy beside many of their compounds, so one that has been made can seem unstable, most of all where that element is among its competing phases.", "r²SCAN can give a metal moments that are too large, or that the real one lacks, and can choose the wrong order."], "caution": "The crystal's structure or ground state is in some doubt; see the notes after the results.", "structure": {"cell": {"a": 3.932, "b": 4.132, "c": 11.305}, "sites": [["La", "2a", 0, 0, 0], ["Y", "2b", 0.5, 0, 0.2769], ["Co", "2a", 0, 0, 0.7012], ["Co", "2b", 0.5, 0, 0.604]], "relaxed_in": "r²SCAN", "starting_structure": "a calculated one from the Alexandria database"}, "values": {"anisotropy_constant_MJ_per_m3": 0.091, "anisotropy_energy_meV_per_magnetic_atom": 0.026, "easy_axis": "[0 1 0.04]", "hard_axis": "[0 −0.31 1]", "direction_is_clear_of_the_k_point_error": true, "orbital_moments_μB": {"spins along [0 1 0.04]": {"La": -0.012, "Y": -0.006, "Co1": 0.066, "Co2": 0.063}, "spins along a": {"La": -0.014, "Y": -0.005, "Co1": 0.077, "Co2": 0.06}}}, "ground_state": {"method": "r²SCAN", "program": "dft", "energy_above_hull_meV_per_atom": 90, "magnetic_order": "antiferromagnetic"}, "notes_on_the_results": {"notes": ["In the calculated order, spins are parallel out to 3.93 Å, and opposed in all of the Co1–Co1 pairs at 4.13 Å and in all of the Co2–Co2 pairs at 4.13 Å. An element's sites are numbered as they come in the structure. The real crystal's pattern can be another.", "Spin–orbit coupling is added to the collinear state by second variation. In r²SCAN the spin moments within atomic spheres are La ±0.06, Y ±0.06, Co1 ±1.58, Co2 ±1.53 μB.", "The easiest direction is [0 1 0.04]. Spins along a cost 0.0261 meV per magnetic atom more, and along [0 −0.31 1], the hardest, 0.2030. The barrier between the first two is K = 0.091 MJ/m³, to within about 0.008 from the k-points and how they are summed. The order has less symmetry than the crystal, and this is for the domain whose spins are reversed by the shortest step along [011] and kept by that along [0 1 −1].", "In meV per magnetic atom, the energy along a less that along [0 1 0.04] is made of +0.050 from spin–orbit coupling in second variation with smearing, +0.004 from removing the smearing and −0.029 from the dipolar fields between the atoms (without a sample's shape). Half the change in each element's spin–orbit energy is La +0.038, Y +0.016, Co −0.004. That splits what two elements cause together equally between them, and would add up to the first part if second order were exact.", "Orbital moments are means over a site's atoms, projected on orthogonalised (Löwdin) atomic orbitals, in second variation, and positive where parallel to the atom's spin.", "The dipolar part is summed over the spin density of the run without spin–orbit coupling. It leaves out each atom's field on itself, taking an atom to be all the points that lie nearest to it. With touching spheres as the atoms, it would be −0.033 meV per magnetic atom, in place of −0.029.", "In its projected form, r²SCAN sees the spin density only along the direction that is being tested, so a tilt of the spins away from that direction has no exchange field. Symmetry lets the spins cant when they lie along some of these directions. The projected form leaves out the energy of that canting, which can exceed the whole anisotropy, and reverse its sign.", "The finest k-mesh has 1,600 points. The directions' energies are summed on it by tetrahedra, which have no smearing but converge more slowly with the k-mesh. The density, the spin and orbital moments and the elements' shares have a Gaussian smearing of 0.1 eV. The PAW data and the cutoff, of 561 eV, are the defaults of the DFT code.", "The remaining notes are on the crystal's structure and ground state.", "In its magnetic order, a distortion strains the crystal by up to 0.6% and shifts atoms by up to 0.03 Å, which is averaged out in the structure that is given."]}, "run_times": {"this_property": ["r²SCAN single point (8 atoms, 200 k-points, spin-polarised): 24 s on 8 vCPUs (Intel Xeon).", "NumPy and SciPy, dipolar sum over the spin density: 2 s on 8 vCPUs (Intel Xeon).", "r²SCAN single point with force-theorem magnetic anisotropy, continued from the converged state (8 atoms, 200 k-points, 1,600-point k-mesh for the non-self-consistent bands, spin-polarised): 4.2 min on 8 vCPUs (Intel Xeon).", "Together these used 37 vCPU-minutes."]}}